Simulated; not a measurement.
{"formula": "Cu4Au2Al", "space_group": "I4/mmm", "property": "Mössbauer parameters", "of": {"nucleus": "197Au"}, "method": {"name": "r²SCAN", "program": "dft", "known_error": "Those of linear gold(I) were 11 to 38% too small, and those of square-planar gold(III) up to 1.9 mm/s off, most of all where the measured one is near zero."}, "notes": ["Spin–orbit coupling is left out, which can move the gradients at and beside Au. In our tests it moved some heavy elements' by next to nothing, and Bi's in Bi₂Se₃ by over half.", "The line was fitted to shifts from −1.47 to +2.45 mm/s, so one outside that range may be further off."], "values": {"sites": {"Au": {"isomer_shift_mm_per_s": null, "quadrupole_splitting_mm_per_s": 1.92, "Vzz_1e21_V_per_m2": 17.7, "asymmetry": 0.34, "Vzz_axis": "at right angles to c"}}}, "structure": {"cell": {"a": 5.189, "c": 7.642}, "sites": [["Cu", "8f", 0.25, 0.25, 0.25], ["Au", "4c", 0, 0.5, 0], ["Al", "2a", 0, 0, 0]], "relaxed_in": "r²SCAN", "starting_structure": "a calculated one from the Alexandria database"}, "ground_state": {"method": "r²SCAN", "program": "dft", "energy_above_hull_meV_per_atom": 65, "magnetic_order": "none"}, "notes_on_the_results": {"notes": ["The parameters are for atoms at rest. Velocities are for the γ ray of 77.3 keV. The splitting has the sign of eQVzz, for the ground level's tabulated quadrupole moment Q of +547 mb (Stone, IAEA, INDC(NDS)-0833, 2021).", "At Au the isomer shift comes out as +3.45 mm/s.", "By Löwdin's projections in the DFT code, Au's d orbitals hold 9.70 electrons, and dxy + dx²−y² − (dxz + dyz)/2 − dz² is −0.08, with z along the axis of Vzz. These counts move charge from anions to cations, so they compare only between sites with like neighbours, and to about 0.03 electron. A positive imbalance makes Vzz more positive, but uneven p orbitals, which aren't counted, often outweigh it.", "The isomer shift is against a source in Pt, from the density at the nucleus by a straight line that is fitted to the measured shifts of 12 sites. It misses those by nearly a fifth of their range, so the shift isn't given as a value."]}, "run_times": {"this_property": ["r²SCAN single point with electric field gradients (7 atoms, 3,888 k-points): 79 s on 4 vCPUs (Intel Xeon).", "r²SCAN single point with electric field gradients on a coarser k-mesh as a check (7 atoms, 12×12×12 k-mesh): 39 s on 4 vCPUs (Intel Xeon).", "r²SCAN single point (7 atoms, 10×10×10 k-mesh): 42 s on 4 vCPUs (Intel Xeon).", "Together these used 11 vCPU-minutes."]}}